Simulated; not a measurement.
{"formula": "Ca2Rh4ZnAs3", "space_group": "P-4m2", "property": "orbital make-up of the electronic states", "method": {"name": "r²SCAN, with Löwdin's projections of the states", "program": "our DFT code", "known_error": "In our tests on 61 crystals, our DFT code and VASP agreed within 0.05 eV on a centre and 1 point on a share nine times in ten, but another choice of orbitals often changes a share by 10 to 60% of itself, and typically moves a centre by 0.1 eV, or by 0.3 for an early metal's d and 0.7 for a metal's p."}, "notes": ["Our DFT code projects the states on free atoms' orbitals, made orthogonal by Löwdin's method, and our own script averages over energy, so counts and shares are approximate.", "A shell's centre is the mean energy of the middle 80% of its filled states, over all its element's atoms, and its marks are the means around their 10% and 90% points. Its count includes its share of the bonds, so a formally empty shell has one too.", "In our tests against measurement (in arXiv:1505.05245 and arXiv:2007.11150), r²SCAN put the d states of Zn and Cd 1.6 to 3.2 eV too high.", "Energies are from the Fermi level, and states are counted down to −12 eV, or −17 for Zn 3d, As 4s and As 4p. A shell may have gaps between its marks, so its centre is a mean and needn't be a level. Weight in a distant band can pull a mark far out, and the centre too.", "Densities of states are of both spins, and are converged to about 5%, except beside narrow peaks and in dips. Those at the Fermi level are averaged over about 0.1 eV, so beside a steep edge they take in its tail.", "The rest of the states lies in shells that aren't named, such as most elements' outer s, or in no orbital, as between the atoms. Most metals' empty p shells aren't projected on, so their neighbours' counts and shares take in part of that weight.", "The empty d shell of Ca is projected on for the shares, and not for the counts.", "The d shell of Ca is wide enough to take in part of the neighbours' states, so its weight at the Fermi level can be too high."], "structure": {"cell": {"a": 4.151, "c": 10.197}, "sites": [["Ca", "2g", 0, 0.5, 0.2547], ["Rh", "1a", 0, 0, 0], ["Rh", "1b", 0.5, 0.5, 0], ["Rh", "2g", 0, 0.5, 0.6317], ["Zn", "1c", 0.5, 0.5, 0.5], ["As", "1d", 0, 0, 0.5], ["As", "2g", 0, 0.5, 0.8645]], "relaxed_in": "r²SCAN", "starting_structure": "a calculated one from the Alexandria database"}, "values": {"filled_shells": {"Rh 4d": {"electrons_per_atom": 8.5, "centre_eV": -2.79, "lower_mark_eV": -5.1, "upper_mark_eV": -1.2}, "Zn 3d": {"electrons_per_atom": 10.0, "centre_eV": -7.5, "lower_mark_eV": -7.6, "upper_mark_eV": -7.0}, "As 4s": {"electrons_per_atom": 1.6, "centre_eV": -12.1, "lower_mark_eV": -12.6, "upper_mark_eV": -7.4}, "As 4p": {"electrons_per_atom": 3.8, "centre_eV": -4.36, "lower_mark_eV": -6.1, "upper_mark_eV": -0.9}}, "states_at_the_fermi_level_per_eV_per_atom": 0.48, "mean_states_per_eV_per_atom_in_ranges_from_the_fermi_level": {"−1.5 to 0 eV": 0.53, "−0.3 to 0 eV": 0.59, "0 to 0.3 eV": 0.36, "0 to 1.5 eV": 0.46}, "shares_at_the_fermi_level_percent": {"Rh 4d": 44, "As 4p": 29, "Ca 3d": 15, "As 4s": 2, "the rest": 10}, "states_at_the_fermi_level_per_eV_per_atom_of_its_element": {"Ca 3d": 0.35, "Rh 4d": 0.53, "Zn 3d": 0.014, "As 4s": 0.033, "As 4p": 0.46}}, "ground_state": {"method": "r²SCAN", "program": "our DFT code", "energy_above_hull_meV_per_atom": 32, "magnetic_order": "none"}, "notes_on_the_results": {"notes": ["Within 1.5 eV of the Fermi level the density of states, per eV and atom and averaged over about 0.1 eV, is highest (0.84) at −1.40 eV. Within 1.5 eV of the Fermi level it is lowest (0.31) at +1.45 eV."]}, "run_times": {"this_property": ["Our DFT code, r²SCAN single point with density of states, 2 runs (10 atoms, 324 k-points, 1,792-point k-mesh for the density of states): 31 to 36 s each on 16 vCPUs (AMD EPYC).", "Of these, the runs added for the analysis of the shells (methods run: r²SCAN) used 9.6 vCPU-minutes.", "Of these, the runs added for the analysis of the Fermi level (methods run: r²SCAN) used 8.3 vCPU-minutes.", "A calculation may also rest on runs that weren't added for it."]}}